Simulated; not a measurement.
{"material": "amorphous As₃₃Sb₂₆Se₄₁", "nominal_atomic_percent": {"As": 33.0, "Sb": 26.0, "Se": 41.0}, "how_its_cells_were_made": "A learned potential (a NEP) cooled 6 melts of about 100 atoms (starting temperature 1200 K) at 0.7 K/ps, under 0.3 GPa, and another, PET-MAD, annealed them. VASP, in r²SCAN+rVV10 without spin, then relaxed each glass's atoms and volume at 0 K. The melts were cooled under a load, which was chosen to bring six trial glasses near their measured densities. So fast a quench leaves more disorder than a real glass has, and the composition may really crystallise or unmix.", "cell": "Number 4 of 6. One cell's values scatter about the glass's.", "atoms_in_the_cell": {"As": 34, "Sb": 26, "Se": 42}, "structure": {"method": "A learned potential's quench, last relaxed in r²SCAN+rVV10 by our DFT code.", "cubic_cell_side_angstrom": 14.33, "positions_angstrom": {"As": [[14.25, 5.64, 11.19], [14.3, 7.01, 13.33], [10.1, 13.19, 11.09], [1.36, 1.09, 1.51], [13.7, 1.8, 4.73], [2.02, 12.76, 4.16], [7.88, 2.36, 1.84], [1.5, 3.34, 0.29], [12.21, 10.78, 9.76], [0.64, 0.77, 12.1], [13.84, 2.61, 13.35], [12.78, 5.52, 0.32], [8.56, 12.52, 2.84], [7.2, 10.25, 12.59], [5.44, 4.34, 0.5], [13.29, 1.11, 0.96], [7.53, 5.38, 13.86], [10.54, 10.79, 11.63], [0.13, 4.64, 1.93], [10.58, 1.44, 9.25], [5.93, 2.64, 4.91], [9.26, 3.71, 0.23], [12.27, 13.31, 9.79], [11.15, 2.15, 11.58], [7.03, 4.18, 3.3], [1.48, 3.27, 5.27], [11.17, 0.03, 12.97], [8.64, 7.64, 10.39], [13.21, 13.35, 12.09], [8.46, 10.13, 10.45], [8.26, 12.34, 13.43], [8.84, 2.36, 12.46], [5.93, 1.81, 9.26], [12.79, 2.88, 2.61]], "Sb": [[4.9, 13.72, 12.36], [5.2, 3.7, 11.05], [2.82, 6.63, 6.7], [3.6, 5.7, 13.43], [4.7, 11.67, 8.92], [8.33, 3.0, 8.8], [1.74, 13.75, 7.7], [12.28, 3.39, 8.43], [8.88, 12.33, 8.22], [3.58, 9.29, 14.17], [2.23, 10.49, 5.78], [9.37, 10.73, 1.03], [12.76, 8.62, 5.61], [2.93, 7.78, 10.56], [1.78, 3.62, 8.98], [6.99, 4.99, 7.0], [6.72, 7.8, 2.73], [3.12, 4.1, 3.16], [9.55, 1.78, 3.85], [5.45, 11.4, 3.72], [12.01, 7.75, 1.7], [13.68, 10.5, 13.99], [12.69, 12.98, 4.8], [11.25, 7.55, 9.7], [8.31, 7.55, 7.67], [9.29, 11.02, 5.02]], "Se": [[2.98, 2.3, 10.87], [0.85, 8.51, 4.73], [8.5, 7.03, 0.96], [7.48, 0.83, 5.16], [4.28, 9.27, 4.52], [0.1, 12.68, 2.74], [0.43, 7.35, 9.51], [14.15, 1.74, 9.09], [8.69, 4.82, 4.99], [2.87, 7.04, 1.17], [10.16, 13.52, 6.27], [8.36, 4.31, 11.04], [6.36, 10.12, 1.56], [7.04, 11.15, 6.89], [5.04, 11.09, 11.95], [0.6, 5.18, 6.34], [4.43, 5.65, 4.78], [6.77, 14.29, 10.56], [1.9, 14.07, 13.95], [3.49, 12.37, 2.31], [10.61, 6.3, 7.47], [8.64, 8.48, 4.26], [2.28, 12.43, 9.86], [14.19, 11.96, 6.83], [12.17, 6.64, 4.05], [2.98, 2.39, 6.88], [4.29, 1.79, 3.33], [11.68, 11.91, 0.55], [5.68, 2.46, 13.34], [1.85, 9.57, 12.18], [10.69, 10.36, 7.95], [5.23, 7.71, 12.85], [12.43, 8.48, 12.81], [14.28, 9.04, 1.7], [10.47, 13.94, 2.64], [11.83, 5.41, 11.08], [4.04, 12.94, 6.66], [4.22, 9.06, 8.65], [12.02, 3.07, 5.8], [6.41, 13.43, 0.15], [4.09, 5.49, 8.67], [11.85, 10.56, 3.95]]}}, "density": {"method": "The volume that VASP's r²SCAN+rVV10 gave after the learned potential's quench.", "known_error": "It was about 4% under the measured density in 32 chalcogenide glasses and films.", "g_per_cm3": 5.1}, "thermal_conductivity": {"method": "Calculated by the harmonic theory of Allen and Feldman, in r²SCAN+rVV10 without spin, by our plane-wave PAW DFT code. That relaxed the cell's atoms again at its volume, to 0.003 eV/Å, and found its force constants by perturbation theory, at 300 eV and Γ. They were interpolated to 4×4×4 wavevectors, with the long-ranged forces of the Born charges. A mode's diffusivity sums its couplings to the others by the heat flux, and we gave that sum's delta function a Gaussian's standard deviation of 0.36 meV, which is four spacings of the lower half of the modes. The modes have Bose–Einstein statistics, and the structure is frozen at every temperature. Anharmonicity, the long free paths of sound waves, any electrons' heat and a film's interfaces are left out.", "known_error": "It usually reads low, and it failed its check on changes. For about 35 chalcogenide glasses and films at room temperature, it gave a median of about 0.75 of the measured value, and 0.6 to 1.15 for eight in ten. Most bulk selenides read about 0.7, as did Ge₂Sb₂Te₅, the best-measured film, while one laboratory's films and two Te-rich glasses mostly read high. It followed the changes among bulk Ge–Ga–Se glasses, but among like tellurides it did worse than assuming none. Other temperatures are unchecked, and many such glasses soften or crystallise below 600 K.", "at_300_k_w_per_m_k": 0.165, "along_x_y_and_z_at_300_k_w_per_m_k": [0.172, 0.159, 0.166], "by_temperature_w_per_m_k": {"100 K": 0.149, "150 K": 0.159, "200 K": 0.162, "250 K": 0.164, "300 K": 0.165, "400 K": 0.166, "500 K": 0.167, "600 K": 0.167}}, "dielectric_response": {"method": "Perturbation theory in r²SCAN+rVV10 by our DFT code, on one shifted k-point, with the ions' part from the harmonic modes at Γ. One soft mode can dominate that part in a cell.", "known_error": "These weren't checked against measurements, and defect levels in a quenched cell's gap can inflate them. In 99 chalcogenide cells the electronic constant was a median 6% above that of a method in VASP, and the static one 9%. In this cell, the program warned that the k-points may be too few for this response.", "electronic_dielectric_constant": 14.3, "static_dielectric_constant": 27.8, "mean_born_charges_e": {"As": 0.31, "Sb": 2.88, "Se": -2.04}}, "run_times": ["r²SCAN+rVV10 relaxation, perturbation theory with a field and Allen–Feldman sums in our DFT code (102 atoms): 1,465 s on 16 vCPUs (AMD EPYC)."]}